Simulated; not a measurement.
{"formula": "Pt2Cu3Zn", "space_group": "Cmmm", "property": "Bader charges", "method": {"name": "r²SCAN, with Bader's analysis of the density", "program": "our DFT code", "known_error": "In our tests on over 100 crystals, our DFT code's and VASP's mean charges of an element differed by 0.01 e in the median, and by about 0.3 e at most, in perchlorates, where our DFT code's match a calculation with all the electrons."}, "notes": ["Sites are numbered by element in the order of the structure's list, and are given only where an element's atoms differ by 0.05 e or more.", "A Bader charge is not an oxidation state: in a salt it's usually smaller, and in an alloy it also counts how the atoms share the space.", "Our own script averages the atoms' charges, and gives any maximum of the density on a bond between two like atoms of a non-metal or metalloid to those atoms.", "Electrons between the atoms, as in an electride, count as an atom's unless the density has a maximum there.", "The values leave out spin–orbit coupling."], "values": {"mean_charges_e": {"Pt": -0.62, "Cu": 0.25, "Zn": 0.51}, "charges_of_unlike_sites_e": {"Cu1": 0.19, "Cu2": 0.27}, "mean_basin_volumes_Å3": {"Pt": 17.7, "Cu": 10.9, "Zn": 10.7}}, "structure": {"cell": {"a": 3.754, "b": 11.242, "c": 3.729}, "sites": [["Pt", "4i", 0, 0.3404, 0], ["Cu", "2c", 0.5, 0, 0.5], ["Cu", "4j", 0, 0.1681, 0.5], ["Zn", "2a", 0, 0, 0]], "relaxed_in": "r²SCAN", "starting_structure": "a calculated one from the Alexandria database"}, "ground_state": {"method": "r²SCAN", "program": "our DFT code", "energy_above_hull_meV_per_atom": 41, "magnetic_order": "none"}, "run_times": {"this_property": ["Our DFT code, r²SCAN single point with Bader charges (6 atoms, 1,200 k-points): 34 s on 4 vCPUs (AMD EPYC)."]}}